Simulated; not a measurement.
{"formula": "MgPd9Al2", "space_group": "P4/mmm", "property": "Bader charges", "method": {"name": "r²SCAN, with Bader's analysis of the density", "program": "our DFT code", "known_error": "In our tests on over 100 crystals, our DFT code's and VASP's mean charges of an element differed by 0.01 e in the median, and by about 0.3 e at most, in perchlorates, where our DFT code's match a calculation with all the electrons."}, "notes": ["Sites are numbered by element in the order of the structure's list, and are given only where an element's atoms differ by 0.05 e or more.", "A Bader charge is not an oxidation state: in a salt it's usually smaller, and in an alloy it also counts how the atoms share the space.", "Our own script averages the atoms' charges, and gives any maximum of the density on a bond between two like atoms of a non-metal or metalloid to those atoms.", "Electrons between the atoms, as in an electride, count as an atom's unless the density has a maximum there."], "values": {"mean_charges_e": {"Mg": 1.62, "Pd": -0.57, "Al": 1.77}, "charges_of_unlike_sites_e": {"Pd1": -0.6, "Pd2": -0.58, "Pd3": -0.52, "Pd4": -0.59}, "mean_basin_volumes_Å3": {"Mg": 5.4, "Pd": 17.5, "Al": 7.1}}, "structure": {"cell": {"a": 3.907, "c": 11.583}, "sites": [["Mg", "1a", 0, 0, 0], ["Pd", "1c", 0.5, 0.5, 0], ["Pd", "2e", 0, 0.5, 0.5], ["Pd", "2h", 0.5, 0.5, 0.3363], ["Pd", "4i", 0, 0.5, 0.1732], ["Al", "2g", 0, 0, 0.3343]], "relaxed_in": "r²SCAN", "starting_structure": "a calculated one from the Alexandria database"}, "ground_state": {"method": "r²SCAN", "program": "our DFT code", "energy_above_hull_meV_per_atom": 37, "magnetic_order": "none"}, "run_times": {"this_property": ["Our DFT code, r²SCAN single point with Bader charges (12 atoms, 486 k-points): 20 s on 4 vCPUs (AMD EPYC)."]}}